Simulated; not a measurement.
{"formula": "Ag2BiO3", "space_group": "Pnn2", "property": "lattice thermal conductivity", "of": {"temperature_K": 300}, "method": {"name": "the phonons' Boltzmann equation with three-phonon, four-phonon and isotope scattering, and wave-like tunnelling between branches, on forces from r²SCAN", "program": "The DFT code, phono3py 4.13 and FourPhonon 1.3, with our own scripts for the force constants", "known_error": "In our tests near 300 K, some in PBEsol, crystals that were too anharmonic for this method or had imaginary modes came out at 0.3 to 4 times the measured value."}, "notes": ["An element's sites are numbered in the order in which the structure lists them.", "Wavevectors q are in the reciprocal axes of the conventional cell.", "The vibrations are calculated without spin–orbit coupling, which can shift them with such heavy atoms.", "The remaining notes are on the crystal's structure and ground state.", "r²SCAN puts Cu's and Ag's filled d levels too high, so such a compound's gap is typically 0.8 to 1.5 eV too narrow, and can close."], "caution": "Some of these results are doubtful; see the notes after them.", "structure": {"cell": {"a": 6.041, "b": 6.302, "c": 9.595}, "sites": [["Ag", "4c", 0.0278, 0.2532, 0], ["Ag", "4c", 0.2467, 0.0011, 0.2569], ["Bi", "2a", 0, 0, 0.6459], ["Bi", "2b", 0, 0.5, 0.3554], ["O", "4c", 0.1085, 0.7139, 0.5075], ["O", "4c", 0.1738, 0.6844, 0.1968], ["O", "4c", 0.1969, 0.8214, 0.8186]], "relaxed_in": "r²SCAN", "starting_structure": "a measured one from the Crystallography Open Database"}, "values": {"conductivity_W_per_m_K": null}, "ground_state": {"method": "r²SCAN", "program": "dft", "energy_above_hull_meV_per_atom": 0, "magnetic_order": "none"}, "notes_on_the_results": {"notes": ["The conductivity isn't settled, since at 300 K the calculated widths of its phonons are on average 20.6% of their frequencies, counting none as over 100%, and we trust this perturbation theory only up to 8%. Without four-phonon scattering, whose calculated rates are unsure once they are so high, the mean width would be 9.3%. The fitted force constants give no imaginary phonon.", "The solution itself came to 0.61 W/(m K), as a mean over directions. That and the figures below may be far off, and count as no values. In our tests, crystals that were too anharmonic mostly came out at 0.4 to 0.9 times their measured conductivities, but CuI at 4 times. The force constants were fitted to the forces in 70 randomly displaced supercells, with Born charges found by perturbation theory with r²SCAN.", "By direction, the solution came to 0.60 W/(m K) along a, 0.80 along b and 0.44 along c.", "The heat capacity is 2.39 MJ/(m³ K). In displacements as large as classical thermal motion's, the cubic forces are 22% of the harmonic ones. The strongest bonds set that figure, which says little of a loosely held atom. Over all the modes, most of which carry little heat, the phonons' widths are on average 20.6% of their frequencies, and would be 9.3% without four-phonon scattering. Four-phonon collisions make 32% of the scattering of those that carry the heat.", "Half of the heat is carried by phonons below 122 cm⁻¹, and nine tenths below 433, in a spectrum that reaches 517 and whose widest gap runs from 207 to 261. Half is carried by free paths of over 0.44 nm, in modes that hold 6.4% of the heat capacity. Half is carried by phonons that are faster than 1.2 km/s, and half by those that live longer than 0.49 ps. These medians follow whichever modes still carry the heat, so more scattering can raise them.", "By frequency, in steps of 50 cm⁻¹ from zero, the shares of the heat are 30, 15, 12, 14, 0, 2, 6, 5, 9 and 6%, with 1% above 500. By branch, counted from the lowest at each wavevector, the first 6 carry 7, 12, 1, 4, 3 and 0%, and the other 66 together 71%.", "These are the 8 modes with the largest shares of the heat on this mesh of 245 wavevectors, each with its number of equivalent wavevectors, its frequency, speed and lifetime, and their joint share: branch 2 at q = (1/7, 0, 0), ×2, 12 cm⁻¹, 1.4 km/s, 17 ps, 4.4%; branch 4 at q = (0, 0, 1/5), ×2, 26 cm⁻¹, 3.5 km/s, 3.2 ps, 3.9%; branch 1 at q = (0, 1/7, 0), ×2, 10 cm⁻¹, 1.4 km/s, 11 ps, 2.3%; branch 2 at q = (1/7, 0, 1/5), ×4, 15 cm⁻¹, 1.3 km/s, 4.1 ps, 1.4%; branch 2 at q = (1/7, 1/7, 1/5), ×8, 19 cm⁻¹, 1.4 km/s, 2.0 ps, 1.4%; branch 5 at q = (0, 1/7, 0), ×2, 31 cm⁻¹, 2.9 km/s, 1.5 ps, 1.4%; branch 5 at q = (1/7, 0, 0), ×2, 31 cm⁻¹, 2.8 km/s, 1.3 ps, 1.2%; branch 1 at q = (1/7, 0, 1/5), ×4, 15 cm⁻¹, 1.4 km/s, 2.8 ps, 1.1%. The modes nearest Γ also stand for the longer waves that the mesh misses, so their shares, and those of the lowest frequencies, depend on the mesh. The four-phonon rates are sampled at random, so the lifetime and share of a mode that is scattered mostly that way can be far off.", "It would be 16% higher without four-phonon scattering, the same with one isotope of each element, and the same by relaxation times, which treat every collision as resisting the flow. Tunnelling between modes gives 75% of it, or 0.46 W/(m K), which is left out of the shares of the heat above. Our own correction for the longest sound waves, which phono3py's mesh samples poorly, gives 2% of the conductivity. In grains of 100 nm, whose walls scatter every phonon, it is 0.61 W/(m K), or 100% as much. That includes 0.46 W/(m K) of tunnelling, which was calculated again with the walls' scattering added to the modes' widths. Of the heat in those grains, tunnelling aside, half is carried below 128 cm⁻¹ and nine tenths below 434, and the lowest three branches carry 19%. With tunnelling, the conductivity within such a grain is 0.60 W/(m K) along a, 0.80 along b and 0.44 along c. Tunnelling isn't calculated again for the mean values without four-phonon scattering and with one isotope of each element, but is held at 0.46 W/(m K).", "By the fitted force constants, the lowest optical mode at Γ is 20 cm⁻¹, with 74% of its kinetic energy on Ag (43% on Ag1 and 31% on Ag2) and 20% on Bi (10% on Bi2); and the lowest mode of the waves that double the cell, at q = (0, 0, 1/2), is 10 cm⁻¹, with 60% of its kinetic energy on Ag (32% on Ag2 and 28% on Ag1) and 30% on Bi (16% on Bi2 and 14% on Bi1). Under 40 cm⁻¹ the fit can be off by tens of cm⁻¹, and can hide a weak instability. A mode can be low because its atoms are heavy, so these shares needn't show which atom is held most loosely.", "At 300 K its phonons are strongly damped. Heat then also shifts their frequencies, which is left out, and can change the value by a third or more.", "In its harmonic spectrum, by frozen waves, a mode at Γ or on the zone's boundary is too soft, beside the calculation's noise, to be sure of its frequency or that it's real."]}, "run_times": {"this_property": ["Drawing of randomly displaced supercells: 2 s on 4 vCPUs (AMD EPYC).", "r²SCAN single point, 74 runs: from 16 s (96 atoms, 4 k-points) to 99 s (120 atoms, 2×2×2 k-mesh) on 16 vCPUs, summing to 41 min.", "r²SCAN DFPT permittivity and Born charges with their ground state (24 atoms, 72 k-points, further k-points of its own for the field's response): 84 s on 16 vCPUs (AMD EPYC).", "phono3py and FourPhonon, phonon Boltzmann transport with three-phonon scattering and randomly sampled four-phonon processes, after a fit of force constants to given forces (24 atoms, 245 three-phonon q-points): 9.0 min on 16 vCPUs (AMD EPYC).", "Together these used 14 vCPU-hours."]}}